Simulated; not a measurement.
{"formula": "Sr3Lu4O9", "space_group": "R32", "property": "phonon spectrum", "method": {"name": "harmonic phonons by finite displacements in r²SCAN", "program": "Our DFT code for the forces and phonopy 4.13 for the interpolation, with our own scripts for the force constants and sums", "known_error": "In our tests of r²SCAN, 11 of 136 crystals with a measured structure had an imaginary mode, and in 7 crystals whose lowest mode was at 20i to 73i cm⁻¹, VASP's lay within 9 cm⁻¹ of it."}, "notes": ["The force constants are from frozen waves at 4 distinct wavevectors, on a superlattice that is at least 11 Å across.", "The LO–TO splitting is from Born charges and ε∞ found by perturbation theory in our DFT code with r²SCAN.", "The zone's boundary is listed only where a wave doubles the cell.", "The dispersion's lines are in the reciprocal axes of the conventional cell, and run from Γ up to the wave that doubles the primitive cell. A point with * is interpolated, which is least sure for the lowest branches, and can make a real mode imaginary. At ζ = 0 the longitudinal modes have their shift for that direction.", "A negative frequency is an imaginary one.", "Wavevectors q are in the reciprocal axes of the conventional cell.", "The remaining notes are on the crystal's structure and ground state.", "The gap in r²SCAN is typically 20 to 30% too narrow, by our tests."], "caution": "Some of these results are doubtful; see the notes after them.", "values": {"has_imaginary_modes": true, "most_imaginary_frequency_cm-1": -50, "most_imaginary_at": "q = (0, 1/2, 1)", "highest_frequency_cm-1": 680, "optical_frequencies_at_gamma_cm-1": [-47, 85, 85, 96, 96, 113, 138, 139, 143, 143, 150, 150, 164, 164, 184, 184, 186, 198, 198, 202, 219, 226, 226, 245, 247, 247, 265, 314, 319, 319, 352, 352, 373, 373, 401, 418, 465, 465, 511, 511, 517, 517, 556, 630, 680], "frequencies_at_zone_boundary_cm-1": {"q = (0, 1/2, 1)": [-50, 55, 55, 70, 78, 94, 97, 99, 115, 116, 122, 123, 139, 140, 150, 154, 159, 164, 176, 188, 190, 208, 221, 233, 238, 246, 265, 281, 286, 306, 308, 320, 320, 340, 350, 355, 392, 421, 438, 462, 492, 507, 513, 515, 574, 596, 635, 660], "q = (1/2, 0, 1/2)": [-48, 53, 54, 85, 86, 88, 90, 100, 112, 112, 121, 122, 132, 140, 146, 149, 158, 171, 175, 181, 202, 212, 215, 223, 234, 255, 268, 281, 295, 295, 310, 322, 332, 342, 347, 352, 399, 415, 435, 472, 490, 495, 501, 527, 581, 595, 644, 654], "q = (0, 0, 3/2)": [22, 42, 42, 52, 52, 96, 116, 120, 126, 126, 129, 141, 141, 149, 149, 166, 172, 172, 179, 179, 194, 194, 220, 223, 223, 224, 247, 247, 261, 314, 325, 325, 341, 341, 378, 378, 387, 414, 445, 470, 470, 495, 495, 526, 526, 619, 654, 671]}, "dispersion_cm-1": {"(ζ, 0, 0)": {"ζ = 0": [-47, 0, 0, 0, 85, 90, 96, 97, 113, 138, 139, 143, 143, 150, 157, 164, 164, 184, 186, 187, 198, 198, 202, 219, 226, 234, 245, 247, 262, 265, 314, 319, 352, 352, 373, 373, 396, 401, 418, 465, 507, 511, 515, 517, 556, 600, 630, 680], "ζ = 3/8*": [-50, 50, 56, 78, 80, 88, 96, 109, 112, 115, 123, 128, 130, 137, 143, 146, 163, 174, 177, 183, 192, 210, 220, 226, 234, 249, 265, 276, 280, 291, 306, 318, 337, 347, 352, 361, 403, 409, 432, 466, 495, 500, 507, 523, 576, 599, 634, 664], "ζ = 3/4*": [-39, 49, 67, 72, 81, 94, 98, 105, 114, 120, 125, 131, 139, 140, 144, 151, 166, 168, 180, 188, 199, 207, 215, 219, 232, 246, 259, 273, 277, 294, 312, 319, 333, 335, 365, 373, 388, 419, 429, 472, 487, 493, 515, 526, 547, 607, 644, 665], "ζ = 3/2": [-50, 55, 55, 70, 78, 94, 97, 99, 115, 116, 122, 123, 139, 140, 150, 154, 159, 164, 176, 188, 190, 208, 221, 233, 238, 246, 265, 281, 286, 306, 308, 320, 320, 340, 350, 355, 392, 421, 438, 462, 492, 507, 513, 515, 574, 596, 635, 660]}, "(ζ, ζ, 0)": {"ζ = 0": [-47, 0, 0, 0, 85, 90, 96, 97, 113, 138, 139, 143, 143, 150, 157, 164, 164, 184, 186, 187, 198, 198, 202, 219, 226, 234, 245, 247, 262, 265, 314, 319, 352, 352, 373, 373, 396, 401, 418, 465, 507, 511, 515, 517, 556, 600, 630, 680], "ζ = 1/3*": [-49, 68, 72, 76, 79, 80, 84, 98, 99, 103, 126, 128, 135, 135, 152, 165, 165, 173, 176, 187, 194, 199, 216, 231, 242, 265, 270, 279, 288, 301, 310, 311, 327, 333, 350, 358, 388, 418, 439, 468, 497, 497, 505, 516, 588, 590, 648, 648], "ζ = 1/2": [-50, 55, 55, 70, 78, 94, 97, 99, 115, 116, 122, 123, 139, 140, 150, 154, 159, 164, 176, 188, 190, 208, 221, 233, 238, 246, 265, 281, 286, 306, 308, 320, 320, 340, 350, 355, 392, 421, 438, 462, 492, 507, 513, 515, 574, 596, 635, 660]}, "(0, 0, ζ)": {"ζ = 0": [0, 0, 0, 40, 85, 85, 96, 96, 113, 138, 141, 143, 143, 150, 150, 164, 164, 184, 184, 187, 198, 198, 202, 220, 226, 226, 247, 247, 265, 314, 319, 319, 352, 352, 373, 373, 401, 406, 442, 465, 465, 511, 511, 517, 517, 630, 632, 680], "ζ = 3/4*": [24, 25, 31, 58, 67, 69, 112, 114, 116, 129, 138, 145, 149, 151, 152, 166, 167, 169, 181, 182, 193, 199, 215, 220, 222, 229, 246, 248, 263, 314, 322, 322, 344, 350, 376, 376, 393, 411, 444, 465, 469, 500, 504, 523, 524, 622, 645, 677], "ζ = 3/2": [22, 42, 42, 52, 52, 96, 116, 120, 126, 126, 129, 141, 141, 149, 149, 166, 172, 172, 179, 179, 194, 194, 220, 223, 223, 224, 247, 247, 261, 314, 325, 325, 341, 341, 378, 378, 387, 414, 445, 470, 470, 495, 495, 526, 526, 619, 654, 671]}}, "density_of_states": {"bin_width_cm-1": 40, "percent_of_modes": [0, 6, 11, 13, 10, 8, 7, 7, 6, 4, 4, 2, 7, 2, 2, 2, 3], "percent_imaginary": 2.0}, "mean_frequency_cm-1": null, "zero_point_energy_meV_per_atom": null, "vibrational_entropy_J_per_K_mol_atoms": null, "isochoric_heat_capacity_J_per_K_mol_atoms": null}, "structure": {"cell": {"a": 5.865, "c": 24.673}, "sites": [["Sr", "3a", 0, 0, 0], ["Sr", "6c", 0, 0, 0.4133], ["Lu", "6c", 0, 0, 0.1558], ["Lu", "6c", 0, 0, 0.2816], ["O", "9d", 0.5832, 0, 0], ["O", "18f", 0.0135, 0.4187, 0.4435]], "relaxed_in": "r²SCAN", "starting_structure": "a calculated one from the Open Quantum Materials Database"}, "ground_state": {"method": "r²SCAN", "program": "our DFT code", "energy_above_hull_meV_per_atom": 68, "magnetic_order": "none"}, "notes_on_the_results": {"notes": ["There are imaginary modes at 3 of the 4 wavevectors that were calculated. The lowest calculated mode is 50i cm⁻¹ at q = (0, 1/2, 1). It has 92% of its kinetic energy on Sr, and moves the atoms mostly along c. Sr moves furthest. So the crystal would distort at 0 K, unless zero-point motion prevents it. Heat can make such a structure stable, which harmonic phonons can't show.", "The optical frequencies at Γ are without the shift of the longitudinal modes, which takes none above the highest.", "The sums over the modes don't count as values, since they need every mode to be real. With every imaginary mode, which is 2.0% of all, taken as a real one of the same size, the sums over the zone give a mean frequency of 271 cm⁻¹, a zero-point energy of 50.4 meV per atom, and at 298 K an entropy of 25.9 and a heat capacity of 21.0 J/(K·mol of atoms). The lowest gap in the spectrum runs from 445 to 462 cm⁻¹.", "The remaining notes are on the crystal's structure and ground state.", "Another structure of this formula, one built by analogy with a form of Ba₃Lu₄O₉, in space group R3, lies 15 meV per atom below the crystal."]}, "run_times": {"this_property": ["Our DFT code, r²SCAN single point, 19 runs (16 atoms, 4×4×4 k-mesh): 20 to 40 s each on 4 vCPUs (AMD EPYC), summing to 10 min.", "Our DFT code, r²SCAN single point, 60 runs (32 atoms, 32 k-points): 19 to 30 s each on 16 vCPUs, summing to 25 min.", "Our DFT code, r²SCAN DFPT permittivity and Born charges with their ground state (16 atoms, 49 k-points, further k-points of its own for the field's response): 11 s on 16 vCPUs (AMD EPYC).", "phonopy, phonon spectrum and thermal properties from given force constants (16 atoms): 13 s on 4 vCPUs (Intel Xeon).", "phonopy, phonon density of states from given force constants (16 atoms): 5 s on 4 vCPUs (Intel Xeon).", "phonopy, phonon dispersion from given force constants (16 atoms): 2 s on 4 vCPUs (Intel Xeon).", "Together these used 7.3 vCPU-hours."]}}